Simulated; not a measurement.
{"formula": "Ca6ZnSi2", "space_group": "Immm", "property": "Bader charges", "method": {"name": "r²SCAN, with Bader's analysis of the density", "program": "our DFT code", "known_error": "In our tests on over 100 crystals, our DFT code's and VASP's mean charges of an element differed by 0.01 e in the median, and by about 0.3 e at most, in perchlorates, where our DFT code's match a calculation with all the electrons."}, "notes": ["Sites are numbered by element in the order of the structure's list, and are given only where an element's atoms differ by 0.05 e or more.", "A Bader charge is not an oxidation state: in a salt it's usually smaller, and in an alloy it also counts how the atoms share the space.", "Our own script averages the atoms' charges, and gives any maximum of the density on a bond between two like atoms of a non-metal or metalloid to those atoms.", "The remaining notes are on the crystal's structure and ground state.", "r²SCAN can give a metal moments that are too large, or that the real one lacks, and can choose the wrong order."], "caution": "Some of these results are doubtful; see the notes after them.", "values": {"mean_charges_e": null}, "structure": {"cell": {"a": 9.779, "b": 10.042, "c": 10.748}, "sites": [["Ca", "8l", 0, 0.3094, 0.3256], ["Ca", "8m", 0.1976, 0, 0.2437], ["Ca", "8n", 0.1799, 0.2761, 0], ["Zn", "2a", 0, 0, 0], ["Zn", "2c", 0.5, 0.5, 0], ["Si", "4e", 0.3584, 0, 0], ["Si", "4j", 0.5, 0, 0.388]], "relaxed_in": "r²SCAN", "starting_structure": "a calculated one from the Alexandria database"}, "ground_state": {"method": "r²SCAN", "program": "our DFT code", "energy_above_hull_meV_per_atom": 85, "magnetic_order": "ferromagnetic"}, "notes_on_the_results": {"notes": ["A run for this analysis departs from the ground state's: a moment differs by 1.07 μB. So one of the two isn't converged, or they are in different states. For that reason its figures, which follow, don't count as the crystal's values.", "Bader charges, in e, as each element's mean: Ca +1.06, Zn −2.22 and Si −2.08.", "Where an element's atoms differ, their charges by site are: Ca1 +1.22, Ca2 +0.72, Ca3 +1.25, Zn1 −1.99 and Zn2 −2.44.", "The atoms' regions have mean volumes, in Å³, of: Ca 21.0, Zn 55.7 and Si 41.1."]}, "run_times": {"this_property": ["Our DFT code, r²SCAN single point with Bader charges, 2 runs (18 atoms, 192 k-points, spin-polarised): 2.4 to 2.5 min each on 16 vCPUs (Intel Xeon)."]}}